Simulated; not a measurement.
{"formula": "NaSr3Be3(BO3)3F4", "space_group": "R3m", "property": "band gap", "method": {"name": "HSE06, without phonons or spin–orbit coupling, but for the values that name the coupling", "program": "dft"}, "notes": ["Coordinates of k are in the reciprocal axes of the conventional cell."], "values": {"band_gap_eV": 6.77, "gap_type": "indirect, but nearly direct", "valence_top_at": "zone-boundary point k = (0, 1, 0.5)", "conduction_bottom_at": "Γ", "least_direct_gap_eV": 6.8, "least_direct_gap_at": "Γ", "band_gap_with_spin_orbit_eV": 6.77}, "structure": {"cell": {"a": 10.506, "c": 8.373}, "sites": [["Na", "3a", 0, 0, 0.0003], ["Sr", "9b", 0.1308, 0.8692, 0.6671], ["Be", "9b", 0.242, 0.758, 0.9687], ["B", "9b", 0.1556, 0.8444, 0.1921], ["O", "9b", 0.2297, 0.7703, 0.1554], ["O", "18c", 0.0059, 0.2413, 0.2095], ["F", "3a", 0, 0, 0.2788], ["F", "9b", 0.2397, 0.7603, 0.4977]], "relaxed_in": "r²SCAN", "starting_structure": "a measured one from the Crystallography Open Database"}, "ground_state": {"method": "r²SCAN", "program": "dft", "energy_above_hull_meV_per_atom": 44, "band_gap_eV": 5.61, "magnetic_order": "none"}, "notes_on_the_results": {"notes": ["Spin–orbit coupling doesn't change the gap in r²SCAN on this structure, and so is taken not to change HSE06's."], "on_the_method": {"known_error": "In our tests on 19 crystals other than halides to which it gave over 6 eV, HSE06 missed the measured gap, mostly an edge of absorption, by 0.65 eV on average, and was usually too narrow."}}, "run_times": {"this_property": ["HSE06 single point with band energies (23 atoms, 3×3×3 k-mesh, bands at 3 k-points): 29 s on 16 vCPUs (AMD EPYC).", "r²SCAN+SOC single point with band energies (23 atoms, 54 k-points, with a search for the band edges over many further k-points): 57 s on 16 vCPUs (AMD EPYC).", "Together these used 23 vCPU-minutes.", "Of these, the runs added for a study of the band edges with spin–orbit coupling (methods run: r²SCAN+SOC) used 15 vCPU-minutes.", "A calculation may also rest on runs that weren't added for it."]}}